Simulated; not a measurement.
{"formula": "YIn2GaI6", "space_group": "R3", "property": "electric field gradients and quadrupole couplings", "method": {"name": "r²SCAN+rVV10", "program": "dft", "known_error": "In our tests on 74 crystals, 83 quadrupole couplings of various elements lay typically 10% from the measured ones, and within 25% four times in five, though small ones can be far off."}, "notes": ["The gradients are for atoms at rest. Vzz is the tensor's principal value of largest size. A coupling is the size of eQVzz/h, for the isotope's tabulated quadrupole moment Q (Stone, IAEA, INDC(NDS)-0833, 2021). A site's number counts its element's sites in the structure's order.", "Spin–orbit coupling is left out, which can move the gradients at and beside In and I. In our tests it moved some heavy elements' by next to nothing, and Bi's in Bi₂Se₃ by over half.", "The remaining notes are on the crystal's structure and ground state.", "The gap of a halide in r²SCAN+rVV10 is typically 25 to 35% too narrow, by our tests."], "caution": "Some of these results are doubtful; see the notes after them.", "values": {"sites": {"Y": {"Vzz_1e21_V_per_m2": 0.38, "asymmetry": 0.0}, "In1": {"Vzz_1e21_V_per_m2": 0.98, "asymmetry": 0.0, "isotope": "115In", "quadrupole_coupling_size_MHz": 18.3, "highest_NQR_line_MHz": 3.04}, "In2": {"Vzz_1e21_V_per_m2": 0.95, "asymmetry": 0.0, "isotope": "115In", "quadrupole_coupling_size_MHz": 17.8, "highest_NQR_line_MHz": 2.97}, "Ga": {"Vzz_1e21_V_per_m2": 0.7, "asymmetry": 0.0, "isotope": "69Ga", "quadrupole_coupling_size_MHz": 2.91, "highest_NQR_line_MHz": 1.46}, "I1": {"Vzz_1e21_V_per_m2": 12.4, "asymmetry": 0.9, "Vzz_axis": "at 17° to its shortest bond (to Y)", "isotope": "127I", "quadrupole_coupling_size_MHz": 207, "highest_NQR_line_MHz": 55.6}, "I2": {"Vzz_1e21_V_per_m2": 13.3, "asymmetry": 0.75, "Vzz_axis": "towards a neighbouring Y", "isotope": "127I", "quadrupole_coupling_size_MHz": 221, "highest_NQR_line_MHz": 60.8}}}, "structure": {"cell": {"a": 8.429, "c": 20.549}, "sites": [["Y", "3a", 0, 0, 0], ["In", "3a", 0, 0, 0.211], ["In", "3a", 0, 0, 0.6974], ["Ga", "3a", 0, 0, 0.4931], ["I", "9b", 0.0299, 0.6303, 0.7561], ["I", "9b", 0.0699, 0.3409, 0.5871]], "relaxed_in": "r²SCAN+rVV10", "starting_structure": "a calculated one from the Alexandria database"}, "ground_state": {"method": "r²SCAN+rVV10", "program": "dft", "energy_above_hull_meV_per_atom": 81, "magnetic_order": "none"}, "notes_on_the_results": {"notes": ["By Löwdin's projections, I1's p orbital along the axis of Vzz holds 1.69 electrons, and the two across it 1.78 each on average; I2's p orbital along the axis of Vzz holds 1.69 electrons, and the two across it 1.79 each on average. These counts move charge from anions to cations, so they compare only between sites with like neighbours, and to about 0.03 electron. In our tests an imbalance of under 0.2 electron followed the gradient poorly.", "Where the asymmetry is near 1, Vzz's sign and axis say little."]}, "run_times": {"this_property": ["r²SCAN+rVV10 single point with electric field gradients (10 atoms, 98 k-points): 58 s on 4 vCPUs (Intel Xeon).", "r²SCAN+rVV10 single point (10 atoms, 98 k-points): 45 s on 4 vCPUs (Intel Xeon).", "Together these used 6.9 vCPU-minutes."]}}